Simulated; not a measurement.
{"step": "N2* → 2 N*", "covered_by": "Cl*, 7 in the cell, or 7.0 a nm²", "face": "Rh(111)", "about": "Part of a network of reactions for the thermal atomic layer deposition of Rh on itself. The slab was cut from the crystal at rev-vdW-DF2's lattice (a = 3.811 Å), and is 6.6 Å thick, with its lowest 50% of atoms held. In rev-vdW-DF2's tests of this slab with Cl, CO and an adatom, a finer k-mesh than the energies' moved an energy of adsorption by up to 0.01 eV (0.6%), a wider cell (where the site was the same) by 0.04 eV (2.1%), and more held layers by 0.06 eV (3.0%), where the percentages are of those energies' mean size. The clean slab has no moment in rev-vdW-DF2, but r²SCAN+rVV10 has a magnetic state that is 3 meV an atom lower, which isn't used.", "method": "Plane-wave PAW DFT in our DFT code. rev-vdW-DF2 made the structures and vibrations, from starts that learned potentials proposed, and r²SCAN+rVV10, optB88-vdW and RPBE are single points on those structures. optB88-vdW is close kin to rev-vdW-DF2, so their agreement shows little. RPBE has no dispersion, so it binds large fragments too weakly, to the slab and to each other. A star marks what is adsorbed. Energies are electronic, with no zero-point energy unless they say so. PET-MAD ran with D3 dispersion. The slab is Rh64, with its lowest 32 atoms held, in a cell of 1.01 nm² by 25 Å, with a dipole correction. Its k-mesh is 2×2 shifted for structures and 3×3 shifted for energies, which are extrapolated from a Gaussian smearing of 0.2 eV. Each energy had a search for lower electronic states. rev-vdW-DF2's also tested for a magnet, and the other methods have spin only where it found one. In a bond or a structure the slab's atoms are marked (s) and the layer's (l), and z is from the slab's highest atom under the layer alone. Atoms count as bonded within 1.22 times the sum of their covalent radii plus 0.1 Å, and hollows of different stacking aren't told apart. Wavenumbers are with the slab held still, so by the reduced mass the stretch of a bond to one of its atoms is too low, by up to about half where that atom is much the lighter. The layer is held still too, so the stretch of a heavy atom's bond to one of its light atoms can be several times too low. The layer's copies are spectators, and whatever the equation names is added to them. Every structure has that same count, which stay whole on the slab but are arranged anew, and its energy is taken against the layer alone, as its own search arranged it, which needn't be the lowest way. What is added can squeeze the spectators into the rest of a small cell, which can cost more than on a wide face at this coverage. Only a metal atom that is added, bare or in a complex, may bond to spectators, and not if one of its ligands is their like. Any other bond to one counts as another species, and so as another step. Whether such a layer would form, or last at a process's temperature, isn't tested here. Each reactant and product is at its lowest found, in a cell of its own with the whole layer.", "the_layer_alone_in_rev-vdW-DF2": {"copies_by_their_bonds": {"Cl to 2 Rh": 5, "Cl to 3 Rh": 2}}, "search": "The learned potential PET-MAD began 18 scans and 40 guesses with the bonds half made, tried tops in 112 further arrangements of the spectators, and refined the lowest. DFT tried 3 of its lowest paths, and a lower one may exist. Moves between sites, of the spectators too, are taken to be faster than the step.", "known_errors": ["Against 15 barriers of small molecules on Ru, Rh, Ir and NiAl, derived from measurements (three are those of functionals that match molecular beams, one of them RPBE), the mean absolute error was 0.41 eV (46% of the mean size) in rev-vdW-DF2, 0.50 (55%) in r²SCAN+rVV10, 0.35 (39%) in optB88-vdW and 0.16 (18%) in RPBE. On average rev-vdW-DF2 put the 7 from the gas 0.56 eV (77%) too low, the 5 splittings on the surface 0.29 eV (31%) too low and the 3 recombinations 0.28 eV (22%) too high. In rev-vdW-DF2, 29 differences between them of over 0.2 eV (0.87 on average) were 58% off, and 86% had the right sign. So rev-vdW-DF2 missed our pass mark (0.2 eV and 25%, with differences under 50% off and 85% right in sign). RPBE met it. Trends between faces are barely tested. No measured case had a halogen, a precursor or a large ligand, or was on Mo or a silicide.", "That check is of clean faces. Among spectators only two values were checked, water's binding among O on Ru and CO's barrier to burning among O on Rh (with 0.44 of a layer, against the measured 0.5), and the mean absolute error was 0.18 eV (20% of the mean size) in rev-vdW-DF2, 0.33 (37%) in r²SCAN+rVV10, 0.18 (21%) in optB88-vdW and 0.27 (30%) in RPBE. These are too few for a pass.", "A lower arrangement may exist. A fragment that is no step's reactant has seldom had such a start.", "Of 161 random states and tops on covered faces, a search twice as long from another seed found one lower by over 0.1 eV for 29 (18%), by 1.12 eV at most, and only a higher one for 25. It found one for 1 of the 2 that had none.", "In 14 random cases with no spin in the narrower cells, VASP's r²SCAN+rVV10 gave the saddles' heights over their two ends within 0.008 eV of this program's on average (1.0% of their mean size), and 0.04 eV at worst."], "outcome": "The top is a saddle that was converged on DFT's forces, with a negative curvature along its mode. DFT relaxations from its two sides gave the structures before and after it. Those could stop at 0.05 eV/Å, so either may be a shelf and no true minimum.", "top_above_the_reactants_eV": {"covered": {"rev-vdW-DF2": 3.22, "r²SCAN+rVV10": 3.33, "optB88-vdW": 3.36, "RPBE": 4.02, "range": "0.80 eV, 23% of their mean size (0.14 eV without RPBE)"}, "clean": {"rev-vdW-DF2": 2.19, "r²SCAN+rVV10": 2.21, "optB88-vdW": 2.34, "RPBE": 2.58}}, "top_above_the_free_molecule_eV": {"covered": {"rev-vdW-DF2": 3.11, "r²SCAN+rVV10": 3.21, "optB88-vdW": 3.21, "RPBE": 4.07, "range": "0.96 eV, 28% of their mean size (0.10 eV without RPBE)", "signs": "agree"}, "clean": {"rev-vdW-DF2": 1.55, "r²SCAN+rVV10": 1.45, "optB88-vdW": 1.71, "RPBE": 2.37}}, "top_above_the_products_eV": {"covered": {"rev-vdW-DF2": 2.13, "r²SCAN+rVV10": 2.33, "optB88-vdW": 2.09, "RPBE": 2.07, "range": "0.26 eV, 12% of their mean size (0.24 eV without RPBE)"}, "clean": {"rev-vdW-DF2": 2.54, "r²SCAN+rVV10": 2.75, "optB88-vdW": 2.53, "RPBE": 2.45}}, "reaction_energy_eV": {"covered": {"rev-vdW-DF2": 1.09, "r²SCAN+rVV10": 1.0, "optB88-vdW": 1.27, "RPBE": 1.95, "range": "0.95 eV, 72% of their mean size (0.27 eV without RPBE)", "signs": "agree"}, "clean": {"rev-vdW-DF2": -0.35, "r²SCAN+rVV10": -0.54, "optB88-vdW": -0.19, "RPBE": 0.13}}, "rise_of_the_top_from_the_clean_face_eV": {"rev-vdW-DF2": 1.56, "r²SCAN+rVV10": 1.76, "optB88-vdW": 1.5, "RPBE": 1.69, "range": "0.26 eV, 16% of their mean size (0.26 eV without RPBE)", "signs": "agree"}, "rates": {"about": "By transition-state theory, at kT/h over the highest in free energy of the top and the two sides, with no tunnelling, diffusion or count of equivalent paths. Where two fragments meet, a constant is per site, and is to be multiplied by both coverages. The adsorbate's atoms vibrate harmonically on a rigid slab, with imaginary modes and those under 50 cm⁻¹ raised to that, which understates the entropy of what is loosely bound. They leave out the layer's own vibrations and the entropy of its arrangements.", "°C": [200, 300, 400], "forward": {"rev-vdW-DF2_zero_point_change_to_the_top_eV": -0.02, "rev-vdW-DF2_prefactor_over_the_top_at_300_°C_per_s": "2.8e+09", "log10_rate_constant_per_s": {"rev-vdW-DF2": [-24.5, -18.6, -14.5], "r²SCAN+rVV10": [-25.6, -19.6, -15.3], "optB88-vdW": [-26.0, -19.9, -15.6], "RPBE": [-33.1, -25.7, -20.6], "range": [8.6, 7.1, 6.1], "range_without_RPBE": [1.5, 1.3, 1.1]}}, "backward": {"rev-vdW-DF2_zero_point_change_to_the_top_eV": -0.05, "rev-vdW-DF2_prefactor_over_the_top_at_300_°C_per_s": "1.4e+13", "log10_rate_constant_per_s": {"rev-vdW-DF2": [-9.0, -5.1, -2.3], "r²SCAN+rVV10": [-11.2, -6.9, -3.9], "optB88-vdW": [-8.6, -4.8, -2.0], "RPBE": [-8.4, -4.6, -1.9], "range": [2.8, 2.3, 2.0], "range_without_RPBE": [2.6, 2.1, 1.9]}}, "from_the_gas": {"about": "Of an ideal gas that is trapped at every collision, and then either leaves or takes this step, on 15 sites a nm². It assumes a free way to where the path begins, which may be a ready hole in the layer, so the real chance may be orders of magnitude lower.", "collisions_per_site_and_s_at_10_Pa": [15000.0, 14000.0, 13000.0], "log10_chance_per_collision_if_the_way_in_is_free": {"rev-vdW-DF2": [-36.8, -30.9, -26.8], "r²SCAN+rVV10": [-37.8, -31.8, -27.5], "optB88-vdW": [-37.8, -31.8, -27.5], "RPBE": [-46.9, -39.3, -33.9], "range": [10.1, 8.4, 7.1], "range_without_RPBE": [1.0, 0.9, 0.7]}}}, "in_rev-vdW-DF2": {"apart": {"N2*": "it lies clear of the slab", "N*": "N to 3 Rh"}, "along_the_path": {"before": {"eV_against_the_top_on_the_structures_mesh": -2.7, "parting_N1–N2_Å": 1.1, "bonded": "it lies clear of the slab"}, "top": {"eV_against_the_top_on_the_structures_mesh": 0.0, "parting_N1–N2_Å": 1.81, "bonded": "N to 3 Rh; N to 2 Rh"}, "after": {"eV_against_the_top_on_the_structures_mesh": -1.67, "parting_N1–N2_Å": 2.84, "bonded": "N to 3 Rh (×2)"}}, "at_the_top": {"bonds_to_the_slab_Å": {"N1–Rh(s)": [1.9, 1.97, 2.05], "N2–Rh(s)": [1.89, 1.95]}, "own_bonds_Å": {"N1–N2": 1.81}, "bader_charge_e": -0.93, "bader_charges_e": {"N1": -0.52, "N2": -0.41}, "work_function_eV": {"the_layer_alone": 5.65, "with_it": 5.95}, "wavenumbers_cm-1": "530i 257 412 456 521 581", "to_the_nearest_spectators_Å": ["N1–Cl(l) 3.19", "N2–Cl(l) 3.25", "N2–Cl(l) 3.34"], "structure_Å": "N1 0.00 0.00 1.20; N2 -1.78 0.14 1.51; Rh(s) -1.23 -0.96 0.00; Rh(s) 1.49 -0.88 0.12; Rh(s) 0.21 1.48 0.02; Rh(s) -2.48 1.40 0.29; Cl(l) 0.12 3.12 1.86; Cl(l) -3.29 2.96 2.09; Cl(l) -5.09 -0.02 1.92"}}, "notes": ["N2* is bound differently on the clean face (N to 1 Rh), so the two faces' values are of unlike states."], "run_times": ["a search for a fragment's layers with the learned potential PET-MAD (80 atoms): 1,320 s on 16 vCPUs (AMD EPYC).", "anneals by molecular dynamics, and relaxations with a learned potential, and not DFT (71 atoms): 82 s on one shared H100.", "relaxations with a learned potential, and not DFT (71 atoms): 2 s on one shared H100.", "rev-vdW-DF2 relaxation of a slab in our DFT code, 5 runs (71 atoms): 32 to 108 s each on 16 vCPUs (AMD EPYC, Intel Xeon).", "rev-vdW-DF2 single point on a slab in our DFT code, with a search for lower electronic states, 4 runs (71 to 73 atoms): 25 to 320 s each on 16 vCPUs (AMD EPYC).", "a search for a fragment's poses with the learned potential PET-MAD (66 atoms): 75 s on 16 vCPUs (AMD EPYC).", "a search for a step's saddles with the learned potential PET-MAD, 2 runs (66 to 73 atoms): 383 to 1,045 s each on 16 vCPUs (AMD EPYC, Intel Xeon).", "a search for a fragment's poses among spectators with the learned potential PET-MAD (73 atoms): 166 s on 16 vCPUs (AMD EPYC).", "rev-vdW-DF2 search for a saddle and its ends in our DFT code, with the learned potential PET-MAD choosing the steps (73 atoms): 2,589 s on 16 vCPUs (Intel Xeon).", "r²SCAN+rVV10 single point on a slab in our DFT code, with a search for lower electronic states, 2 runs (71 to 73 atoms): 118 to 154 s each on 16 vCPUs (AMD EPYC).", "optB88-vdW single point on a slab in our DFT code, with a search for lower electronic states, 2 runs (71 to 73 atoms): 50 to 53 s each on 16 vCPUs (AMD EPYC).", "RPBE single point on a slab in our DFT code, with a search for lower electronic states, 2 runs (71 to 73 atoms): 26 to 50 s each on 16 vCPUs (AMD EPYC).", "rev-vdW-DF2 force constants of an adsorbate by finite differences in our DFT code (73 atoms): 287 s on 16 vCPUs (Intel Xeon)."]}